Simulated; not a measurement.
{"formula": "TiNi12Al3", "space_group": "P4/mmm", "property": "magnetic ground state among collinear orders", "method": {"name": "r²SCAN", "program": "dft", "known_error": "On metals of V to Ni other than oxides and halides in our tests, it told rightly whether a magnet has a net moment or is an antiferromagnet in 82 of 96, made strong magnets' net moments 14% too large on average, and gave moments to 13 of 22 that have no magnetic order. Its competing phases and elements may have used any of our builds. Put on one zero, their energies agreed within 0.13 meV per atom in nine of ten, but about one magnetic run in fifty ended in another state."}, "notes": ["The moments are spins alone, and a site's is that within a sphere whose radius is about 0.4 of its atom's shortest bond.", "A label such as Ni1 counts that element's sites, in the structure's order.", "Moments that are too large can reverse the polarisation's sign, as they do in iron.", "In our tests r²SCAN made most magnetic metals' net moments too large, a few by over half. A weak moment can be several times too large, and even a large one may not be real."], "caution": "Some of these results are doubtful; see the notes after them.", "structure": {"cell": {"a": 3.544, "c": 14.081}, "sites": [["Ti", "1a", 0, 0, 0], ["Ni", "1c", 0.5, 0.5, 0], ["Ni", "1d", 0.5, 0.5, 0.5], ["Ni", "2h", 0.5, 0.5, 0.2514], ["Ni", "4i", 0, 0.5, 0.1272], ["Ni", "4i", 0, 0.5, 0.3756], ["Al", "1b", 0, 0, 0.5], ["Al", "2g", 0, 0, 0.2523]], "relaxed_in": "r²SCAN", "starting_structure": "a calculated one, made by putting other elements into a structure from the Materials Project or the Crystallography Open Database and relaxing it with the learned potential PET-OMat"}, "values": {"magnetic_order": "ferromagnetic", "kind_of_order_is_decided_in_this_method": false, "net_moment_μB_per_formula_unit": 2.5, "magnetisation_T": 0.16, "site_moments_μB": {"Ti": -0.1, "Ni1": 0.08, "Ni2": 0.37, "Ni3": 0.31, "Ni4": 0.19, "Ni5": 0.34, "Al1": -0.03}, "spin_polarisation_at_fermi_level_percent": -71, "list_of_orders": [{"order": "parallel spins", "energy_meV_per_magnetic_atom": 0}, {"order": "spins opposed in all of the Ni4–Ni4 pairs at 3.58 Å", "energy_meV_per_magnetic_atom": 1.4}, {"order": "no moments", "energy_meV_per_magnetic_atom": 16.9}]}, "ground_state": {"method": "r²SCAN", "program": "dft", "energy_above_hull_meV_per_atom": 0}, "notes_on_the_results": {"notes": ["By their coarse meshes of k-points, the list's energies can be several meV off.", "The polarisation is averaged over about 0.1 eV, and is negative since it favours the minority spin.", "The magnetic order is undecided, since the lowest states are too close to rank with confidence. One of them has opposed spins and no net moment, and the values are for another. DFT often gives a metal weak moments that the real one lacks, so this one's may not be real.", "This is the lowest state found from ten collinear starts. The list's distances and energies, per magnetic atom, are from rougher runs with fewer k-points, on the structure relaxed from parallel spins. With the full k-points, and relaxed only where that promised a gain, the best other state lies 1.3 meV per magnetic atom higher. The atoms that count as magnetic here are 11/12 of the Ni."]}}